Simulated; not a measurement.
{"formula": "LaAg5F8", "space_group": "I-4m2", "property": "Raman spectrum", "method": {"name": "harmonic modes at Γ, from force constants, Born charges and Raman tensors by perturbation theory in r²SCAN, with Placzek's formula for a powder's areas at 532 nm and 300 K, off resonance", "program": "The DFT code, with our own scripts for the modes, their symmetries and their areas", "known_error": "In our tests on 40 insulators, half of 110 measured Raman lines were met within 1.4%, and nine in ten within 7%; the line of largest area was the one that is measured strongest in 8 of 10 crystals (whose spectra we took from memory), and no efficiency was set against a measured one."}, "notes": ["Strongest means of largest area. Widths aren't calculated, and a narrow line may stand taller.", "Only a few kinds of bond are examined in naming a mode's motion, so it may also stretch others.", "Polar modes are given at their transverse frequencies, with only the Raman area that is scattered within about 15 cm⁻¹ of those. Their longitudinal and oblique waves scatter at other frequencies, and are left out of the lines, the total and the shares.", "Stability away from Γ wasn't calculated.", "The remaining notes are on the crystal's structure and ground state.", "r²SCAN puts Cu's and Ag's filled d levels too high, so such a compound's gap is typically 1 to 2 eV too narrow, and can close."], "caution": "Some of these results are doubtful; see the notes after them.", "structure": {"cell": {"a": 7.572, "c": 7.46}, "sites": [["Ag", "2a", 0, 0, 0], ["Ag", "8i", 0.2474, 0, 0.3272], ["La", "2c", 0, 0.5, 0.25], ["F", "8i", 0.2014, 0, 0.6492], ["F", "8i", 0.3133, 0, 0.0197]], "relaxed_in": "r²SCAN", "starting_structure": "a calculated one from the Alexandria database"}, "values": {"lines_allowed_by_symmetry": 26, "strongest_line_cm-1": 63, "strongest_line_percent_of_area": 27, "strongest_line_efficiency_1e-9_per_cm_per_sr": 120, "total_efficiency_1e-9_per_cm_per_sr": 460, "lines": [{"frequency_cm-1": 25, "symmetry": "E", "area_percent_of_strongest": null, "kinetic_energy_and_motion": "Ag 73%, F 25%"}, {"frequency_cm-1": 46, "symmetry": "B2", "area_percent_of_strongest": null, "kinetic_energy_and_motion": "Ag 94%"}, {"frequency_cm-1": 63, "symmetry": "A1", "area_percent_of_strongest": 100, "kinetic_energy_and_motion": "Ag 84%, F 16%"}, {"frequency_cm-1": 69, "symmetry": "E", "area_percent_of_strongest": 13, "kinetic_energy_and_motion": "Ag 84%"}, {"frequency_cm-1": 72, "symmetry": "B1", "area_percent_of_strongest": 20, "kinetic_energy_and_motion": "Ag 82%, F 18%"}, {"frequency_cm-1": 76, "symmetry": "B2", "area_percent_of_strongest": 13, "kinetic_energy_and_motion": "Ag 89%"}, {"frequency_cm-1": 86, "symmetry": "E", "area_percent_of_strongest": "<1", "kinetic_energy_and_motion": "F 57%, Ag 36%"}, {"frequency_cm-1": 93, "symmetry": "B1", "area_percent_of_strongest": 3, "kinetic_energy_and_motion": "F 85%"}, {"frequency_cm-1": 110, "symmetry": "E", "area_percent_of_strongest": "<1", "kinetic_energy_and_motion": "Ag 77%, F 19%"}, {"frequency_cm-1": 123, "symmetry": "A1", "area_percent_of_strongest": 54, "kinetic_energy_and_motion": "Ag 92%"}, {"frequency_cm-1": 135, "symmetry": "E", "area_percent_of_strongest": "<1", "kinetic_energy_and_motion": "La 42%, F 34%, Ag 24%"}, {"frequency_cm-1": 158, "symmetry": "B2", "area_percent_of_strongest": 1, "kinetic_energy_and_motion": "La 52%, Ag 40%"}, {"frequency_cm-1": 175, "symmetry": "A1", "area_percent_of_strongest": 21, "kinetic_energy_and_motion": "F 81%, Ag 19%; stretches Ag–F"}, {"frequency_cm-1": 175, "symmetry": "E", "area_percent_of_strongest": 1, "kinetic_energy_and_motion": "F 79%; stretches Ag–F"}, {"frequency_cm-1": 176, "symmetry": "B2", "area_percent_of_strongest": 2, "kinetic_energy_and_motion": "F 99%; stretches Ag–F"}, {"frequency_cm-1": 202, "symmetry": "E", "area_percent_of_strongest": 5, "kinetic_energy_and_motion": "F 81%, Ag 19%; stretches Ag–F"}, {"frequency_cm-1": 203, "symmetry": "B2", "area_percent_of_strongest": "<1", "kinetic_energy_and_motion": "F 77%, La 16%; stretches Ag–F"}, {"frequency_cm-1": 214, "symmetry": "B1", "area_percent_of_strongest": 16, "kinetic_energy_and_motion": "F 97%; stretches Ag–F"}, {"frequency_cm-1": 240, "symmetry": "E", "area_percent_of_strongest": 2, "kinetic_energy_and_motion": "F 91%; stretches Ag–F"}, {"frequency_cm-1": 261, "symmetry": "A1", "area_percent_of_strongest": 90, "kinetic_energy_and_motion": "F 96%; stretches Ag–F"}, {"frequency_cm-1": 274, "symmetry": "B2", "area_percent_of_strongest": "<1", "kinetic_energy_and_motion": "F 96%; stretches La–F and Ag–F"}, {"frequency_cm-1": 286, "symmetry": "E", "area_percent_of_strongest": 13, "kinetic_energy_and_motion": "F 92%; stretches La–F and Ag–F"}, {"frequency_cm-1": 294, "symmetry": "E", "area_percent_of_strongest": 6, "kinetic_energy_and_motion": "F 92%; stretches La–F and Ag–F"}, {"frequency_cm-1": 309, "symmetry": "A1", "area_percent_of_strongest": 5, "kinetic_energy_and_motion": "F 99%; stretches Ag–F"}, {"frequency_cm-1": 316, "symmetry": "B2", "area_percent_of_strongest": 3, "kinetic_energy_and_motion": "F 96%; stretches La–F and Ag–F"}, {"frequency_cm-1": 416, "symmetry": "A1", "area_percent_of_strongest": 5, "kinetic_energy_and_motion": "F 100%; stretches La–F and Ag–F"}], "optical_modes_by_where_symmetry_allows_them": {"Raman": "6A1 + 3B1", "Raman and infrared": "7B2 + 10E", "neither Raman nor infrared": "3A2"}, "mean_electronic_permittivity": 3.29}, "ground_state": {"method": "r²SCAN", "program": "dft", "energy_above_hull_meV_per_atom": 41, "magnetic_order": "none"}, "notes_on_the_results": {"notes": ["Its lines under 50 cm⁻¹ aren't counted among the strongest, in the shares or in the efficiencies. They lie close to the laser's own line, and their areas go nearly as the inverse square of an unsure frequency. As calculated, and in percent of the strongest line above 50 cm⁻¹, those areas are 34 at 25 and 8 at 46 cm⁻¹.", "The line at 261 cm⁻¹ is 90% as strong as the strongest, so a small error could make them change places.", "In the vibration at 63 cm⁻¹, with the largest move of an atom taken as 0.1 Å, the first-order changes of length include −0.06 to +0.09 Å for Ag–F (2.35 to 2.64 Å long, and changing most at 2.64).", "For the three strongest lines above 50 cm⁻¹, the sites with at least 15% of the kinetic energy are: Ag2 (84%) and F1 (15%) in the A1 line at 63 cm⁻¹; F2 (82%) in the A1 line at 261 cm⁻¹; Ag2 (92%) in the A1 line at 123 cm⁻¹. An element's sites are numbered in the structure's order.", "With a least direct gap of only 1.49 eV in r²SCAN, the Raman strengths are rough, and in our test a gap of 1.2 eV gave ZnO the wrong strongest line. They grow fast as a gap narrows, so any error in the gap shows in them, and a laser of 2.33 eV that is near the real gap, or above it, gives other strengths, by resonance.", "The lowest frequency is too near zero to tell whether the crystal would distort, since for such a vibration a real one under 20 cm⁻¹ can't be told from an imaginary one.", "An imaginary mode, A2 at 10i cm⁻¹, isn't Raman-active, and so isn't among the lines."]}, "run_times": {"this_property": ["r²SCAN DFPT Γ-point phonons, permittivity and Born charges with their ground state (14 atoms, 5×5×5 k-mesh, further k-points of its own for the field's response): 5.0 min on 4 vCPUs (Intel Xeon 6975P-C).", "r²SCAN DFPT Raman tensors and χ⁽²⁾ with their ground state (14 atoms, 4×4×4 k-mesh, further k-points of its own for the field's response): 2.1 min on 16 vCPUs (AMD EPYC).", "Together these used 54 vCPU-minutes."]}}